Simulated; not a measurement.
{"formula": "Na3Tl2TaSe6", "space_group": "C2/m", "property": "optical response and colour of a metal", "method": {"name": "r²SCAN+rVV10", "program": "dft", "known_error": "In our tests on 21 metals, its reflectance near 633 nm missed the measured one by 4 percentage points in the median, but by 19 to 28 in copper, TiN and AuAl₂, and in an earlier test by 38 in VN."}, "notes": ["The spectrum is that of independent particles, without local fields or spin–orbit coupling. The free electrons' damping isn't calculated, but taken as 0.1 eV. The transitions between bands are smeared by 0.1 eV, and their lifetimes, which would smooth peaks and dips, are left out.", "A reflectance is a flat surface's at normal incidence, and the colour is that of its mirror reflection in daylight. They and ε are means over polarisations. The film is free-standing and has that mean ε, and the sunlight is AM1.5G. The sphere is far smaller than the wavelength, and a value for a range is a mean over photon energy.", "The lowest plasmon is taken as the first energy at which ε₁ rises through zero with an ε₂ under 2, or under 5 if that zero is sharp. The strongest peak of energy loss can lie far higher. Over 8 eV ε₁ often grazes zero, so the plasmon can be many eV wide, and another zero could have counted. Its energy hasn't been tested against measurement."], "structure": {"cell": {"a": 7.154, "b": 12.354, "c": 7.101, "beta": 110.05}, "sites": [["Na", "2a", 0, 0, 0], ["Na", "4g", 0, 0.3215, 0], ["Tl", "4h", 0, 0.1645, 0.5], ["Ta", "2d", 0, 0.5, 0.5], ["Se", "4i", 0.284, 0, 0.7267], ["Se", "8j", 0.2235, 0.3514, 0.7275]], "relaxed_in": "r²SCAN+rVV10", "starting_structure": "a calculated one from the Alexandria database"}, "values": {"unscreened_plasma_energy_of_free_electrons_eV": 1.96, "least_unscreened_plasma_energy_over_polarisations_eV": 0.3, "polarisation_of_plasmon_and_onset": "in the direction in which the crystal conducts best", "lowest_plasmon_eV": 14.2, "interband_onset_eV": null, "reflectance_percent": {"450 nm": 23, "550 nm": 26, "633 nm": 33, "650 nm": 35}, "permittivity_at_633_nm": {"ε1": 3.0, "ε2": 4.3}, "interband_ε2": {"0.5 eV": 66, "0.75 eV": 14, "1 eV": 4.9, "1.25 eV": 4.6, "1.5 eV": 5.8, "2 eV": 4.0, "3 eV": 4.1, "5 eV": 8.4}, "colour_CIELAB": {"L*": 59, "a*": 2, "b*": 6, "C*": 6}, "sunlight_absorbed_by_an_opaque_piece_percent": 62, "daylight_through_a_10_nm_film_percent": 61, "width_of_hyperbolic_range_eV": 0.55, "absorption_of_a_small_sphere_in_water_um2_per_um3": {"400 to 700 nm": 20, "700 to 1350 nm": 12}, "mean_interband_ε2_from_800_to_2500_nm": 14}, "ground_state": {"method": "r²SCAN+rVV10", "program": "dft", "energy_above_hull_meV_per_atom": 23, "magnetic_order": "none"}, "notes_on_the_results": {"notes": ["The free electrons' plasma energy is 1.96 eV (2.5 along a, 2.3 along b and 0.3 perpendicular to the ab plane). The plasmon is given for light polarised in the direction in which the crystal conducts best. That polarisation's ε₁ first rises through zero at 0.25 eV, but with an ε₂ of 99 that is too damped to count as a plasmon. The lowest zero that is sharp, or has little loss, is the plasmon at 14.20 eV.", "Up to 8 eV, the mean ε₂ of the transitions between bands has local peaks of 68 at 0.4 eV, 5.8 at 1.5 eV, 5.9 at 2.5 eV and 8.7 at 4.9 eV. For light polarised in the direction in which the crystal conducts best, the ε₂ of the transitions between bands is already over 1 at 0.3 eV, the lowest energy that is looked at, so no onset is given. A clear window, in which it stays under 1 just above the plasmon, is looked for only where the plasmon lies under 5 eV.", "At 633 nm, by axis, ε is −1.0 + 5.1i along b, −0.71 + 4.9i along a and 11 + 3.0i perpendicular to the ab plane. Depending on the polarisation, the reflectance runs from 29 to 37%, a contrast of 7 points by the unrounded values.", "Between 0.5 and 5 eV, a small sphere of it in water absorbs with its most prominent peak at 2.00 eV, where its cross-section for each volume is 23 μm² per μm³ and ε is −0.76 + 4.6i for the polarisation that absorbs most. By 5 eV that cross-section has risen further, to 37. The sphere's plasmon needs ε₁ near −3.5 and a small ε₂.", "From 0.63 eV to 1.18 eV the crystal is hyperbolic: ε₁ is negative for one polarisation and positive for another, and in both larger in size than ε₂. The loss matters least at 0.88 eV, where ε is −23 + 10i along a and 9.3 + 0.25i perpendicular to the ab plane. Its lower end is set by the negative ε₁, and just beyond it ε is −59 + 59i along a. Its upper end is set by the negative ε₁, and just beyond it ε is −5.9 + 6.0i along a."]}, "run_times": {"this_property": ["r²SCAN+rVV10 single point with independent-particle optics (12 atoms, 6×6×6 k-mesh, 169 bands, k·p interpolation between the k-points): 44 s on 16 vCPUs (AMD EPYC)."]}}